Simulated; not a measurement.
{"formula": "Sb17S27", "space_group": "P1", "property": "relaxed structure and formation energy", "method": {"name": "r²SCAN+rVV10", "program": "dft", "known_error": "On compounds with a large volume per atom in our tests, it missed measured formation enthalpies by 0.06 eV per atom and volumes by 1.7% on average. Its competing phases and elements may have used any of our builds. Put on one zero, their energies agreed within 0.13 meV per atom in nine of ten, but about one magnetic run in fifty ended in another state."}, "notes": ["DFT took every step of the relaxation. No distortion of lower symmetry was looked for, except any that an order of spins or orbitals brings, so the crystal may be unstable against one.", "The values with spin–orbit coupling rest on a further run, with no atom moved and the spins started along c. All the others leave it out.", "The hull is built from a list of measured and predicted phases of these elements, in the same method. Most of those were relaxed by a learned potential and then loosely by DFT, which in a few left the potential's cell as it was.", "The states at the Fermi level are averaged over about 0.1 eV.", "A label such as Sb1 counts that element's sites, in the structure's order.", "The formation energy is relative to rhombohedral Sb and orthorhombic S₈."], "caution": "Some of these results are doubtful; see the notes after them.", "structure": {"cell": {"a": 8.629, "b": 8.636, "c": 15.226, "alpha": 104.27, "beta": 95.2, "gamma": 94.74}, "sites": [["Sb", "1a", 0, 0, 0], ["Sb", "1a", 0.0096, 0.6201, 0.4047], ["Sb", "1a", 0.0763, 0.2919, 0.5464], ["Sb", "1a", 0.1716, 0.9536, 0.6766], ["Sb", "1a", 0.2365, 0.2114, 0.2301], ["Sb", "1a", 0.2663, 0.6209, 0.8121], ["Sb", "1a", 0.3357, 0.3322, 0.0048], ["Sb", "1a", 0.4091, 0.6194, 0.5349], ["Sb", "1a", 0.5022, 0.2816, 0.6776], ["Sb", "1a", 0.5683, 0.5623, 0.2189], ["Sb", "1a", 0.5951, 0.9447, 0.8098], ["Sb", "1a", 0.6506, 0.2718, 0.4067], ["Sb", "1a", 0.664, 0.6637, -0.003], ["Sb", "1a", 0.7418, 0.9576, 0.5362], ["Sb", "1a", 0.8389, 0.6225, 0.682], ["Sb", "1a", 0.9236, 0.286, 0.8184], ["Sb", "1a", 0.9351, 0.8786, 0.2149], ["S", "1a", 0.0023, 0.3121, 0.9781], ["S", "1a", 0.0306, 0.9816, 0.5019], ["S", "1a", 0.1157, 0.6285, 0.6142], ["S", "1a", 0.215, 0.9501, 0.2759], ["S", "1a", 0.2216, 0.2713, 0.7347], ["S", "1a", 0.2909, 0.6218, 0.3826], ["S", "1a", 0.2834, 0.5013, 0.151], ["S", "1a", 0.2966, 0.9325, 0.8368], ["S", "1a", 0.2979, 0.0777, 0.0742], ["S", "1a", 0.3439, 0.6445, 0.9712], ["S", "1a", 0.3623, 0.3075, 0.5004], ["S", "1a", 0.4437, 0.9696, 0.6124], ["S", "1a", 0.5522, 0.6088, 0.7416], ["S", "1a", 0.5623, 0.2439, 0.2486], ["S", "1a", 0.615, 0.8167, 0.15], ["S", "1a", 0.6424, 0.977, 0.3828], ["S", "1a", 0.6255, 0.2627, 0.8389], ["S", "1a", 0.6356, 0.4043, 0.0719], ["S", "1a", 0.6708, 0.9686, 0.9702], ["S", "1a", 0.6901, 0.6429, 0.4883], ["S", "1a", 0.79, 0.2952, 0.6149], ["S", "1a", 0.8894, 0.942, 0.7405], ["S", "1a", 0.9241, 0.5871, 0.2445], ["S", "1a", 0.9327, 0.1407, 0.1519], ["S", "1a", 0.9562, 0.3105, 0.3868], ["S", "1a", 0.9585, 0.6019, 0.838], ["S", "1a", 0.9763, 0.7342, 0.062]], "relaxed_in": "r²SCAN+rVV10", "before_relaxation": {"source": "a calculated one from the Materials Project", "space_group": "P1", "cell": {"a": 8.776, "b": 8.791, "c": 15.387, "alpha": 103.69, "beta": 95.39, "gamma": 96.58}, "sites": [["Sb", "1a", 0, 0, 0], ["Sb", "1a", 0.0038, 0.6231, 0.4129], ["Sb", "1a", 0.0793, 0.2807, 0.541], ["Sb", "1a", 0.1769, 0.9438, 0.6774], ["Sb", "1a", 0.2457, 0.2118, 0.2234], ["Sb", "1a", 0.2641, 0.6085, 0.8078], ["Sb", "1a", 0.3373, 0.3333, 0.0035], ["Sb", "1a", 0.4049, 0.6123, 0.534], ["Sb", "1a", 0.5052, 0.2723, 0.6776], ["Sb", "1a", 0.5738, 0.5673, 0.2196], ["Sb", "1a", 0.5983, 0.9354, 0.8055], ["Sb", "1a", 0.6511, 0.2724, 0.4128], ["Sb", "1a", 0.6687, 0.6685, 0.0027], ["Sb", "1a", 0.7436, 0.9509, 0.5338], ["Sb", "1a", 0.8363, 0.614, 0.6806], ["Sb", "1a", 0.9271, 0.2713, 0.8084], ["Sb", "1a", 0.9325, 0.8973, 0.223], ["S", "1a", 0.0124, 0.2981, 0.9692], ["S", "1a", 0.0242, 0.9688, 0.4935], ["S", "1a", 0.1196, 0.6161, 0.6124], ["S", "1a", 0.2213, 0.9486, 0.262], ["S", "1a", 0.2225, 0.2619, 0.7335], ["S", "1a", 0.2797, 0.6305, 0.3858], ["S", "1a", 0.2822, 0.4905, 0.1492], ["S", "1a", 0.2957, 0.919, 0.8342], ["S", "1a", 0.3045, 0.0793, 0.0718], ["S", "1a", 0.3445, 0.6325, 0.9669], ["S", "1a", 0.3615, 0.3048, 0.4944], ["S", "1a", 0.4481, 0.9606, 0.617], ["S", "1a", 0.5567, 0.6012, 0.7387], ["S", "1a", 0.563, 0.2565, 0.2543], ["S", "1a", 0.6064, 0.8145, 0.1495], ["S", "1a", 0.6275, 0.9798, 0.386], ["S", "1a", 0.6316, 0.2533, 0.8352], ["S", "1a", 0.6377, 0.4104, 0.0754], ["S", "1a", 0.6806, 0.9645, 0.9685], ["S", "1a", 0.6871, 0.6376, 0.4871], ["S", "1a", 0.7904, 0.2864, 0.6129], ["S", "1a", 0.8859, 0.9313, 0.7395], ["S", "1a", 0.911, 0.6038, 0.2543], ["S", "1a", 0.9436, 0.1512, 0.1482], ["S", "1a", 0.9511, 0.3092, 0.3873], ["S", "1a", 0.9627, 0.5866, 0.8339], ["S", "1a", 0.9677, 0.7425, 0.0713]]}}, "values": {"formation_energy_eV_per_atom": -0.237, "energy_above_hull_meV_per_atom": 71, "cohesive_energy_eV_per_atom": 3.2, "band_gap_eV": 0.0, "states_at_fermi_level_per_eV_per_atom": 0.22, "unenhanced_sommerfeld_coefficient_mJ_per_K2_per_mol_of_atoms": 0.53, "density_g_per_cm3": 4.48, "volume_Å3_per_atom": 24.74, "magnetic_order": "ferromagnetic", "kind_of_order_is_decided_in_this_method": false, "net_moment_μB_per_formula_unit": 0.9, "formation_energy_with_spin_orbit_eV_per_atom": -0.227, "band_gap_with_spin_orbit_eV": 0.0, "states_at_fermi_level_with_spin_orbit_per_eV_per_atom": 0.22, "dimensions_of_bonding": 3, "is_polar": true, "nearest_neighbours_Å": {"Sb–S": 2.4}, "neighbours": {"Sb1, Sb7 and Sb13": "5 S at 2.45 to 2.86 Å", "Sb2": "6 S (3 at 2.42 to 2.62 and 3 at 3.09 to 3.22 Å)", "Sb3": "6 S at 2.58 to 3.08 Å [SbS₆ octahedron, uneven bonds, angles 87 to 95°]", "Sb4 and Sb9": "6 S at 2.62 to 2.92 Å [SbS₆ octahedron, uneven bonds, angles 86 to 94°]", "Sb5 and Sb10": "5 S at 2.46 to 3.05 Å [1 more S at 3.56 to 3.59 Å]", "Sb6 and Sb16": "6 S at 2.41 to 3.23 Å [SbS₆ octahedron, uneven bonds, angles 80 to 104°]", "Sb8 and Sb14": "6 S (5 at 2.45 to 2.94 and 1 at 3.29 to 3.30 Å)", "Sb11 and Sb15": "6 S (5 at 2.42 to 2.84 and 1 at 3.16 to 3.23 Å)", "Sb12": "6 S at 2.40 to 3.24 Å", "Sb17": "5 S at 2.43 to 2.81 Å [SbS₅ square pyramid]", "S1, S10 and S14": "3 Sb (1 at 2.40 to 2.41 and 2 at 2.74 to 2.89 Å)", "S2 and S11": "4 Sb at 2.58 to 3.09 Å", "S3": "6 Sb at 2.69 to 3.22 Å", "S4, S6 and S16": "2 Sb at 2.45 to 2.52 Å (94 to 101° apart)", "S5 and S12": "5 Sb at 2.62 to 3.23 Å", "S7": "3 Sb (1 at 2.45, 1 at 2.54 and 1 at 3.05 Å, the nearest two 95° apart)", "S8, S9, S17, S18, S24, S25 and S27": "3 Sb at 2.43 to 2.76 Å", "S13 and S22": "5 Sb (4 at 2.67 to 2.89 and 1 at 3.29 to 3.30 Å)", "S15 and S26": "3 Sb at 2.47 to 2.81 Å", "S19": "3 Sb (1 at 2.42, 1 at 2.76 and 1 at 2.82 Å)", "S20": "5 Sb (2 at 2.59 to 2.62 and 3 at 3.12 to 3.16 Å, the nearest two 97° apart)", "S21": "6 Sb (4 at 2.74 to 2.85 and 2 at 3.23 to 3.24 Å)", "S23": "3 Sb (1 at 2.42, 1 at 2.66 and 1 at 3.04 Å, the nearest two 108° apart)"}, "shortest_distances_of_other_pairs_Å": {"Sb–Sb": 3.66}, "lowest_mixture_of_other_formulas": [{"formula": "Sb2S3", "space_group": "Pnma", "share_of_atoms": 0.966, "formation_energy_eV_per_atom": -0.319, "structure_is_from": "the Materials Project"}, {"formula": "S", "share_of_atoms": 0.034}], "energy_above_that_mixture_meV_per_atom": 71}, "notes_on_the_results": {"notes": ["Through its 5 to 6 S, each Sb shares edges with 4 to 10 Sb, and corners with 1 to 5 Sb (Sb–S–Sb 107 to 178°).", "Started from a learned potential's guess instead, DFT ends with 13 of the 44 atoms over 0.15 Å from the places that are given, by up to 0.51 Å for S, in a cell that is strained by up to 3%, and with other spins. That is 131 meV lower for all 44 atoms together.", "No other structure of this formula was found to lie lower.", "The magnetic order is undecided, since a rougher run with opposed spins, which are slight within the atomic spheres, ended near or below parallel spins and wasn't followed up. DFT often gives a metal weak moments that the real one lacks, so this one's may not be real."]}, "run_times": {"relaxation_and_ground_state": ["The learned potential PET-MAD, first guess at the structure, which DFT may not use (44 atoms): 16 s on 4 vCPUs (Intel Xeon).", "r²SCAN+rVV10 single point, 3 runs (44 atoms): from 88 s (12 k-points, spin-polarised) to 4.5 min (36 k-points, light settings) on 4 vCPUs, summing to 7.9 min.", "r²SCAN+rVV10 single point, 18 runs: from 25 s (44 atoms, 36 k-points, light settings) to 4.1 min (44 atoms, 90 k-points, spin-polarised) on 16 vCPUs (AMD EPYC), summing to 34 min.", "r²SCAN+rVV10 single point, 2 runs (44 atoms, spin-polarised): 5 s (40 k-points, light settings) and 9 s (90 k-points) on one H100 GPU.", "r²SCAN+rVV10 relaxation, 4 runs (44 atoms, spin-polarised): from 3.0 min (18 k-points, 10 steps) to 21 min (40 k-points, 20 steps) on 16 vCPUs, summing to 40 min.", "r²SCAN+rVV10 relaxation (44 atoms, 40 k-points, 8 steps): 8 s on one H100 GPU.", "r²SCAN+rVV10 single point with band energies (44 atoms, 90 k-points, bands at 157 k-points, spin-polarised): 6.8 min on 16 vCPUs (AMD EPYC).", "r²SCAN+rVV10 single point with density of states (44 atoms, 24 k-points, 192-point k-mesh for the density of states, spin-polarised): 10 s on one H100 GPU.", "r²SCAN+rVV10+SOC single point with density of states (44 atoms, 24 k-points, 192-point k-mesh for the density of states): 2.1 h on 16 vCPUs (AMD EPYC).", "Together these used 55 vCPU-hours and 31 s of an H100."]}}